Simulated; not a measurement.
{"material": "amorphous Sr₀.₆Nd₀.₄O₁.₂ on 4H-SiC", "family": "amorphous insulators on GaN and silicon carbide", "design": {"channel": "4H-SiC", "host": "Sr", "guest": "Nd", "share": 0.4, "nitrogen": 0}, "what": "one periodic stack of amorphous Sr₀.₆Nd₀.₄O₁.₂ and 4H-SiC(0001), with two interfaces", "formula": "Nd16Sr24C120H24O60Si120", "method": "Quenched from the melt with the learned potential PET-MAD, and partly relaxed in r²SCAN (our DFT code) with the channel's inner planes held. The barriers use this stack's line-up, HSE06 edges for the channel, and dielectric-dependent PBE0 edges for the vibrating glass. The channel is two mirrored halves, whose backs are capped with hydrogen and face each other across a gap.", "check_against_measurements": {"summary": "Barriers for holes were compared with 18 photoemission values from three groups, mostly of simple oxides on GaN. A change of insulator within one group's values was 0.63 eV off, against 1.03 eV for predicting no change, but among the metal oxides alone it was hardly better than predicting no change. Barriers for electrons failed the same check (1.6 eV off, no better than no change), and oxynitrides, the interface's own dipole and the other properties are unchecked.", "properties": {"barrier for holes": {"bar": "missed, with an error in a change of 0.63 eV, where 0.5 was allowed and predicting no change gives 1.03", "least_change_taken_as_resolved": "0.65 eV"}}, "failed": {"barrier for electrons": "an error in a change of 1.63 eV, against a bar of 0.50 and 1.60 for predicting no change"}}, "known_limit": "Against 12 measured cases on GaN and SiC, ten of this method's conduction edges were within about 0.8 eV, as often high as low. MgO's was about 3 eV too low, and that of an oxide of Al and Ti 1.5 eV too high. So a change in the barrier for electrons between insulators was no better than predicting none. Where our DFT code holds a lanthanide's 4f shell in the core, it uses pslibrary's PAW files with an added f projector. That projector was set by agreement with VASP, so a repeat in VASP isn't wholly independent.", "caveats": ["The learned potential treated Nd as La. DFT has Nd with its 4f shell in the core, so the edges leave out any 4f levels.", "By our own rule, a cell is partly crystallised if its cations' strongest Bragg peak is over half a perfect crystal's. Glassy ones have 0.15 to 0.4 of it, and some lie between.", "The hybrid's gaps of these glasses can miss those of real films by about 2 eV either way. Silica's is 9.9 eV against a measured 8.9 (Afanas'ev and Stesmans, 2000), and MgO's barriers on GaN are 2.3 eV for holes and 0.1 for electrons, against a measured 1.2 and 2.8 (Supardan and colleagues, 2019)."], "quench_ps": 13.8, "partly_crystallised": false, "strongest_bragg_peak_of_the_cations": 0.332, "barriers_ev": {"electrons": -0.006, "holes": 1.348}, "r2scan_gap_at_one_k_point_ev": 1.737, "largest_force_left_ev_angstrom": 0.471, "structure_from_learned_potential": {"lattice_angstrom": [[9.228, 5.328, 0.0], [-9.228, 5.328, 0.0], [0.0, 0.0, 49.026]], "sites_fractional": [["Si", 0.9993, 0.5007, 0.561], ["Si", 0.167, 0.8337, 0.559], ["Si", 0.0013, 0.0019, 0.5505], ["Si", 0.1694, 0.3366, 0.5607], ["Si", 0.3329, 0.6662, 0.5596], ["Si", 0.3347, 0.1665, 0.5612], ["Si", 0.4995, 0.5007, 0.5615], ["Si", 0.6674, 0.839, 0.5604], ["Si", 0.4984, 0.9987, 0.5497], ["Si", 0.6639, 0.3331, 0.561], ["Si", 0.8314, 0.6695, 0.5613], ["Si", 0.8388, 0.1704, 0.5592], ["C", 0.1657, 0.6668, 0.5465], ["C", 0.3321, 0.0014, 0.5456], ["C", 0.1701, 0.1691, 0.5464], ["C", 0.3344, 0.5004, 0.5466], ["C", 0.5003, 0.8324, 0.5452], ["C", 0.4989, 0.333, 0.5473], ["C", 0.666, 0.6701, 0.5477], ["C", 0.8339, 0.0021, 0.5456], ["C", 0.6681, 0.1675, 0.5464], ["C", 0.8313, 0.5008, 0.5477], ["C", 0.9993, 0.8328, 0.5458], ["C", 0.0024, 0.336, 0.5466], ["Si", 0.166, 0.6657, 0.5081], ["Si", 0.3326, 0.0005, 0.5068], ["Si", 0.1685, 0.1686, 0.5072], ["Si", 0.3333, 0.4999, 0.5083], ["Si", 0.4997, 0.8316, 0.5067], ["Si", 0.5001, 0.334, 0.5085], ["Si", 0.666, 0.6665, 0.5087], ["Si", 0.8328, 0.0001, 0.5068], ["Si", 0.6679, 0.1683, 0.5071], ["Si", 0.8324, 0.5002, 0.5087], ["Si", 0.9991, 0.8316, 0.5069], ["Si", 0.0011, 0.3348, 0.5082], ["C", 0.1667, 0.5, 0.4949], ["C", 0.3333, 0.8333, 0.4949], ["C", 0.1667, 1.0, 0.4949], ["C", 0.3333, 0.3333, 0.4949], ["C", 0.5, 0.6667, 0.4949], ["C", 0.5, 0.1667, 0.4949], ["C", 0.6667, 0.5, 0.4949], ["C", 0.8333, 0.8333, 0.4949], ["C", 0.6667, 1.0, 0.4949], ["C", 0.8333, 0.3333, 0.4949], ["C", 0.0, 0.6667, 0.4949], ["C", 0.0, 0.1667, 0.4949], ["Si", 0.1667, 0.5, 0.4563], ["Si", 0.3333, 0.8333, 0.4563], ["Si", 0.1667, 1.0, 0.4563], ["Si", 0.3333, 0.3333, 0.4563], ["Si", 0.5, 0.6667, 0.4563], ["Si", 0.5, 0.1667, 0.4563], ["Si", 0.6667, 0.5, 0.4563], ["Si", 0.8333, 0.8333, 0.4563], ["Si", 0.6667, 1.0, 0.4563], ["Si", 0.8333, 0.3333, 0.4563], ["Si", 0.0, 0.6667, 0.4563], ["Si", 0.0, 0.1667, 0.4563], ["C", 0.1667, 0.6667, 0.4434], ["C", 0.3333, 0.0, 0.4434], ["C", 0.1667, 0.1667, 0.4434], ["C", 0.3333, 0.5, 0.4434], ["C", 0.5, 0.8333, 0.4434], ["C", 0.5, 0.3333, 0.4434], ["C", 0.6667, 0.6667, 0.4434], ["C", 0.8333, 0.0, 0.4434], ["C", 0.6667, 0.1667, 0.4434], ["C", 0.8333, 0.5, 0.4434], ["C", 0.0, 0.8333, 0.4434], ["C", 0.0, 0.3333, 0.4434], ["Si", 0.1667, 0.6667, 0.4049], ["Si", 0.3333, 0.0, 0.4049], ["Si", 0.1667, 0.1667, 0.4049], ["Si", 0.3333, 0.5, 0.4049], ["Si", 0.5, 0.8333, 0.4049], ["Si", 0.5, 0.3333, 0.4049], ["Si", 0.6667, 0.6667, 0.4049], ["Si", 0.8333, 0.0, 0.4049], ["Si", 0.6667, 0.1667, 0.4049], ["Si", 0.8333, 0.5, 0.4049], ["Si", 0.0, 0.8333, 0.4049], ["Si", 0.0, 0.3333, 0.4049], ["C", 1.0, 0.5, 0.3922], ["C", 0.1667, 0.8333, 0.3922], ["C", 0.0, 0.0, 0.3922], ["C", 0.1667, 0.3333, 0.3922], ["C", 0.3333, 0.6667, 0.3922], ["C", 0.3333, 0.1667, 0.3922], ["C", 0.5, 0.5, 0.3922], ["C", 0.6667, 0.8333, 0.3922], ["C", 0.5, 1.0, 0.3922], ["C", 0.6667, 0.3333, 0.3922], ["C", 0.8333, 0.6667, 0.3922], ["C", 0.8333, 0.1667, 0.3922], ["Si", 1.0, 0.5, 0.3535], ["Si", 0.1667, 0.8333, 0.3535], ["Si", 0.0, 0.0, 0.3535], ["Si", 0.1667, 0.3333, 0.3535], ["Si", 0.3333, 0.6667, 0.3535], ["Si", 0.3333, 0.1667, 0.3535], ["Si", 0.5, 0.5, 0.3535], ["Si", 0.6667, 0.8333, 0.3535], ["Si", 0.5, 1.0, 0.3535], ["Si", 0.6667, 0.3333, 0.3535], ["Si", 0.8333, 0.6667, 0.3535], ["Si", 0.8333, 0.1667, 0.3535], ["C", 0.1667, 0.6667, 0.3407], ["C", 0.3333, 0.0, 0.3407], ["C", 0.1667, 0.1667, 0.3407], ["C", 0.3333, 0.5, 0.3407], ["C", 0.5, 0.8333, 0.3407], ["C", 0.5, 0.3333, 0.3407], ["C", 0.6667, 0.6667, 0.3407], ["C", 0.8333, 0.0, 0.3407], ["C", 0.6667, 0.1667, 0.3407], ["C", 0.8333, 0.5, 0.3407], ["C", 0.0, 0.8333, 0.3407], ["C", 0.0, 0.3333, 0.3407], ["H", 0.1667, 0.6667, 0.3189], ["H", 0.3333, 0.0, 0.3189], ["H", 0.1667, 0.1667, 0.3189], ["H", 0.3333, 0.5, 0.3189], ["H", 0.5, 0.8333, 0.3189], ["H", 0.5, 0.3333, 0.3189], ["H", 0.6667, 0.6667, 0.3189], ["H", 0.8333, 0.0, 0.3189], ["H", 0.6667, 0.1667, 0.3189], ["H", 0.8333, 0.5, 0.3189], ["H", 0.0, 0.8333, 0.3189], ["H", 0.0, 0.3333, 0.3189], ["Si", 0.0033, 0.5021, 0.0133], ["Si", 0.1691, 0.8315, 0.9988], ["Si", 0.0021, 0.0007, 0.9993], ["Si", 0.1623, 0.3356, 0.9999], ["Si", 0.3343, 0.6622, 0.9986], ["Si", 0.335, 0.1671, 0.9977], ["Si", 0.5036, 0.5007, 0.9983], ["Si", 0.6689, 0.8351, 0.9969], ["Si", 0.501, 0.9986, 0.9991], ["Si", 0.6688, 0.3355, 0.9998], ["Si", 0.8434, 0.6691, 0.999], ["Si", 0.8306, 0.1725, 0.9995], ["C", 0.1719, 0.6685, 0.0136], ["C", 0.3338, 1.0, 0.0117], ["C", 0.1686, 0.1695, 0.0117], ["C", 0.3345, 0.4983, 0.0122], ["C", 0.5006, 0.8308, 0.0116], ["C", 0.5013, 0.3336, 0.0118], ["C", 0.6723, 0.6689, 0.0108], ["C", 0.8337, 0.0035, 0.0112], ["C", 0.6649, 0.1675, 0.0129], ["C", 0.8345, 0.5009, 0.0143], ["C", 0.0045, 0.8351, 0.0127], ["C", 0.9981, 0.3319, 0.0147], ["Si", 0.1695, 0.669, 0.0526], ["Si", 0.3333, 0.0007, 0.0506], ["Si", 0.1678, 0.1672, 0.0507], ["Si", 0.3344, 0.4998, 0.0509], ["Si", 0.5007, 0.8327, 0.0505], ["Si", 0.4994, 0.3327, 0.0507], ["Si", 0.6677, 0.6678, 0.0503], ["Si", 0.8325, 1.0, 0.0505], ["Si", 0.6655, 0.1661, 0.0512], ["Si", 0.8316, 0.5001, 0.0528], ["Si", 0.0008, 0.8343, 0.051], ["Si", 0.9995, 0.3311, 0.0531], ["C", 0.1667, 0.5, 0.0641], ["C", 0.3333, 0.8333, 0.0641], ["C", 0.1667, 1.0, 0.0641], ["C", 0.3333, 0.3333, 0.0641], ["C", 0.5, 0.6667, 0.0641], ["C", 0.5, 0.1667, 0.0641], ["C", 0.6667, 0.5, 0.0641], ["C", 0.8333, 0.8333, 0.0641], ["C", 0.6667, 1.0, 0.0641], ["C", 0.8333, 0.3333, 0.0641], ["C", 0.0, 0.6667, 0.0641], ["C", 0.0, 0.1667, 0.0641], ["Si", 0.1667, 0.5, 0.1027], ["Si", 0.3333, 0.8333, 0.1027], ["Si", 0.1667, 1.0, 0.1027], ["Si", 0.3333, 0.3333, 0.1027], ["Si", 0.5, 0.6667, 0.1027], ["Si", 0.5, 0.1667, 0.1027], ["Si", 0.6667, 0.5, 0.1027], ["Si", 0.8333, 0.8333, 0.1027], ["Si", 0.6667, 1.0, 0.1027], ["Si", 0.8333, 0.3333, 0.1027], ["Si", 0.0, 0.6667, 0.1027], ["Si", 0.0, 0.1667, 0.1027], ["C", 0.1667, 0.6667, 0.1156], ["C", 0.3333, 0.0, 0.1156], ["C", 0.1667, 0.1667, 0.1156], ["C", 0.3333, 0.5, 0.1156], ["C", 0.5, 0.8333, 0.1156], ["C", 0.5, 0.3333, 0.1156], ["C", 0.6667, 0.6667, 0.1156], ["C", 0.8333, 0.0, 0.1156], ["C", 0.6667, 0.1667, 0.1156], ["C", 0.8333, 0.5, 0.1156], ["C", 0.0, 0.8333, 0.1156], ["C", 0.0, 0.3333, 0.1156], ["Si", 0.1667, 0.6667, 0.1541], ["Si", 0.3333, 0.0, 0.1541], ["Si", 0.1667, 0.1667, 0.1541], ["Si", 0.3333, 0.5, 0.1541], ["Si", 0.5, 0.8333, 0.1541], ["Si", 0.5, 0.3333, 0.1541], ["Si", 0.6667, 0.6667, 0.1541], ["Si", 0.8333, 0.0, 0.1541], ["Si", 0.6667, 0.1667, 0.1541], ["Si", 0.8333, 0.5, 0.1541], ["Si", 0.0, 0.8333, 0.1541], ["Si", 0.0, 0.3333, 0.1541], ["C", 1.0, 0.5, 0.1668], ["C", 0.1667, 0.8333, 0.1668], ["C", 0.0, 0.0, 0.1668], ["C", 0.1667, 0.3333, 0.1668], ["C", 0.3333, 0.6667, 0.1668], ["C", 0.3333, 0.1667, 0.1668], ["C", 0.5, 0.5, 0.1668], ["C", 0.6667, 0.8333, 0.1668], ["C", 0.5, 1.0, 0.1668], ["C", 0.6667, 0.3333, 0.1668], ["C", 0.8333, 0.6667, 0.1668], ["C", 0.8333, 0.1667, 0.1668], ["Si", 1.0, 0.5, 0.2054], ["Si", 0.1667, 0.8333, 0.2054], ["Si", 0.0, 0.0, 0.2054], ["Si", 0.1667, 0.3333, 0.2054], ["Si", 0.3333, 0.6667, 0.2054], ["Si", 0.3333, 0.1667, 0.2054], ["Si", 0.5, 0.5, 0.2054], ["Si", 0.6667, 0.8333, 0.2054], ["Si", 0.5, 1.0, 0.2054], ["Si", 0.6667, 0.3333, 0.2054], ["Si", 0.8333, 0.6667, 0.2054], ["Si", 0.8333, 0.1667, 0.2054], ["C", 0.1667, 0.6667, 0.2183], ["C", 0.3333, 0.0, 0.2183], ["C", 0.1667, 0.1667, 0.2183], ["C", 0.3333, 0.5, 0.2183], ["C", 0.5, 0.8333, 0.2183], ["C", 0.5, 0.3333, 0.2183], ["C", 0.6667, 0.6667, 0.2183], ["C", 0.8333, 0.0, 0.2183], ["C", 0.6667, 0.1667, 0.2183], ["C", 0.8333, 0.5, 0.2183], ["C", 0.0, 0.8333, 0.2183], ["C", 0.0, 0.3333, 0.2183], ["H", 0.1667, 0.6667, 0.2401], ["H", 0.3333, 0.0, 0.2401], ["H", 0.1667, 0.1667, 0.2401], ["H", 0.3333, 0.5, 0.2401], ["H", 0.5, 0.8333, 0.2401], ["H", 0.5, 0.3333, 0.2401], ["H", 0.6667, 0.6667, 0.2401], ["H", 0.8333, 0.0, 0.2401], ["H", 0.6667, 0.1667, 0.2401], ["H", 0.8333, 0.5, 0.2401], ["H", 0.0, 0.8333, 0.2401], ["H", 0.0, 0.3333, 0.2401], ["Sr", 0.8865, 0.2201, 0.7473], ["O", 0.0219, 0.6962, 0.7787], ["O", 0.657, 0.3117, 0.5939], ["O", 0.1675, 0.8509, 0.5911], ["Sr", 0.8676, 0.0588, 0.937], ["O", 0.1621, 0.0136, 0.7101], ["Sr", 0.9237, 0.8379, 0.6892], ["Sr", 0.5134, 0.8992, 0.7446], ["O", 0.5079, 0.9984, 0.9661], ["O", 0.9995, 0.4992, 0.594], ["O", 0.7275, 0.0077, 0.7798], ["O", 0.3363, 0.1684, 0.9639], ["Sr", 0.4895, 0.2145, 0.7228], ["O", 0.6208, 0.2065, 0.8489], ["Nd", 0.042, 0.835, 0.8204], ["O", 0.4109, 0.7083, 0.7785], ["Nd", 0.6733, 0.4428, 0.8328], ["O", 0.7384, 0.1757, 0.6475], ["O", 0.1258, 0.1428, 0.9126], ["O", 0.4656, 0.9921, 0.705], ["Nd", 0.2979, 0.3432, 0.9382], ["O", 0.5795, 0.7326, 0.9029], ["O", 0.6418, 0.5565, 0.794], ["Sr", 0.8474, 0.2724, 0.8753], ["O", 0.2216, 0.9525, 0.8546], ["O", 0.006, 0.1849, 0.8556], ["Sr", 0.7071, 0.6603, 0.9345], ["O", 0.4509, 0.3045, 0.6729], ["O", 0.6685, 0.8716, 0.5924], ["Nd", 0.7849, 0.5349, 0.7584], ["O", 0.7502, 0.3355, 0.7327], ["Sr", 0.0287, 0.506, 0.8048], ["O", 0.7629, 0.6388, 0.7189], ["Sr", 0.9645, 0.1171, 0.8077], ["O", 0.1738, 0.3255, 0.5932], ["O", 0.4445, 0.8801, 0.6427], ["Sr", 0.1443, 0.2191, 0.6955], ["O", 0.3482, 0.6813, 0.5918], ["Nd", 0.4491, 0.815, 0.9329], ["O", 0.8463, 0.8596, 0.8279], ["Sr", 0.3095, 0.0102, 0.6717], ["O", 0.3922, 0.3778, 0.7386], ["Sr", 0.3555, 0.2693, 0.7879], ["Sr", 0.8222, 0.5026, 0.6243], ["Nd", 0.4174, 0.601, 0.8707], ["O", 0.4996, 0.4972, 0.5944], ["O", 0.8394, 0.21, 0.967], ["Sr", 0.6407, 0.9529, 0.679], ["O", 0.3189, 0.6493, 0.9657], ["O", 0.3341, 0.5116, 0.6588], ["Nd", 0.2834, 0.5073, 0.7511], ["O", 0.3014, 0.7092, 0.8886], ["O", 0.6833, 0.0644, 0.9017], ["Sr", 0.8551, 0.3252, 0.6889], ["O", 0.1297, 0.0416, 0.7934], ["O", 0.1202, 0.1525, 0.6465], ["O", 0.1321, 0.344, 0.9675], ["O", 0.079, 0.8164, 0.6531], ["Nd", 0.9501, 0.4745, 0.9546], ["Nd", 0.5993, 0.0663, 0.6128], ["Nd", 0.1334, 0.945, 0.9332], ["O", 0.6971, 0.3606, 0.9671], ["Sr", 0.1906, 0.7038, 0.6225], ["O", 0.108, 0.4345, 0.7142], ["O", 0.3804, 0.397, 0.8944], ["O", 0.4273, 0.6779, 0.7143], ["O", 0.4278, 0.091, 0.768], ["Nd", 0.4496, 0.9707, 0.8697], ["O", 0.5032, 0.498, 0.9651], ["Nd", 0.5428, 0.5508, 0.6947], ["Nd", 0.343, 0.3167, 0.6293], ["O", 0.7734, 0.3715, 0.7973], ["O", 0.6834, 0.7443, 0.6662], ["Sr", 0.7952, 0.9062, 0.874], ["O", 0.3252, 0.1528, 0.5939], ["Sr", 0.5651, 0.1801, 0.9344], ["O", 0.9347, 0.5827, 0.8433], ["O", 0.09, 0.3439, 0.7803], ["Nd", 0.6226, 0.7692, 0.8025], ["Nd", 0.2317, 0.6161, 0.683], ["O", 0.1702, 0.8087, 0.9663], ["O", 0.8437, 0.6883, 0.5939], ["Sr", 0.0279, 0.9301, 0.6173], ["Sr", 0.9991, 0.2933, 0.6272], ["O", 0.9199, 0.4563, 0.9118], ["O", 0.0049, 0.9967, 0.9664], ["Sr", 0.603, 0.1199, 0.8012], ["O", 0.022, 0.4957, 0.656], ["O", 0.361, 0.986, 0.9112], ["O", 0.8695, 0.6538, 0.9668], ["Sr", 0.1782, 0.9308, 0.7538], ["Sr", 0.5272, 0.6945, 0.6252], ["O", 0.4092, 0.3562, 0.8356], ["O", 0.5501, 0.8216, 0.8445], ["O", 0.8738, 0.1085, 0.7038], ["O", 0.6704, 0.8388, 0.9633], ["Sr", 0.056, 0.6892, 0.8849], ["Nd", 0.2264, 0.1903, 0.8673], ["O", 0.8322, 0.1636, 0.5917], ["O", 0.9264, 0.809, 0.9048]]}, "structure_after_r2scan": {"lattice_angstrom": [[9.228, 5.328, 0.0], [-9.228, 5.328, 0.0], [0.0, 0.0, 49.026]], "sites_fractional": [["Si", 0.9992, 0.5002, 0.5613], ["Si", 0.1665, 0.832, 0.5595], ["Si", 0.0008, 0.0012, 0.5503], ["Si", 0.1688, 0.3352, 0.5608], ["Si", 0.3313, 0.6639, 0.5596], ["Si", 0.3351, 0.1656, 0.5612], ["Si", 0.4979, 0.4982, 0.5619], ["Si", 0.6664, 0.8379, 0.5605], ["Si", 0.4979, 0.9973, 0.5503], ["Si", 0.6641, 0.3328, 0.5618], ["Si", 0.829, 0.6677, 0.561], ["Si", 0.839, 0.1693, 0.5594], ["C", 0.1651, 0.6658, 0.5466], ["C", 0.3319, 1.0, 0.5459], ["C", 0.1697, 0.1679, 0.5465], ["C", 0.3337, 0.4988, 0.5466], ["C", 0.4992, 0.8314, 0.5454], ["C", 0.4993, 0.3323, 0.5476], ["C", 0.664, 0.6684, 0.5477], ["C", 0.8332, 0.001, 0.5456], ["C", 0.6677, 0.1668, 0.5468], ["C", 0.8312, 0.5, 0.5479], ["C", 0.9988, 0.8321, 0.546], ["C", 0.002, 0.3353, 0.5468], ["Si", 0.1658, 0.6655, 0.5083], ["Si", 0.3326, 0.0001, 0.507], ["Si", 0.1685, 0.1685, 0.5073], ["Si", 0.333, 0.4995, 0.5085], ["Si", 0.4994, 0.8313, 0.5069], ["Si", 0.5002, 0.3338, 0.5088], ["Si", 0.6654, 0.6661, 0.5089], ["Si", 0.8327, 0.9998, 0.5069], ["Si", 0.6676, 0.1681, 0.5073], ["Si", 0.8321, 0.4999, 0.509], ["Si", 0.999, 0.8315, 0.5071], ["Si", 0.0011, 0.3346, 0.5084], ["C", 0.1667, 0.5, 0.4949], ["C", 0.3333, 0.8333, 0.4949], ["C", 0.1667, 1.0, 0.4949], ["C", 0.3333, 0.3333, 0.4949], ["C", 0.5, 0.6667, 0.4949], ["C", 0.5, 0.1667, 0.4949], ["C", 0.6667, 0.5, 0.4949], ["C", 0.8333, 0.8333, 0.4949], ["C", 0.6667, 1.0, 0.4949], ["C", 0.8333, 0.3333, 0.4949], ["C", 0.0, 0.6667, 0.4949], ["C", 0.0, 0.1667, 0.4949], ["Si", 0.1667, 0.5, 0.4563], ["Si", 0.3333, 0.8333, 0.4563], ["Si", 0.1667, 1.0, 0.4563], ["Si", 0.3333, 0.3333, 0.4563], ["Si", 0.5, 0.6667, 0.4563], ["Si", 0.5, 0.1667, 0.4563], ["Si", 0.6667, 0.5, 0.4563], ["Si", 0.8333, 0.8333, 0.4563], ["Si", 0.6667, 1.0, 0.4563], ["Si", 0.8333, 0.3333, 0.4563], ["Si", 0.0, 0.6667, 0.4563], ["Si", 0.0, 0.1667, 0.4563], ["C", 0.1667, 0.6667, 0.4434], ["C", 0.3333, 0.0, 0.4434], ["C", 0.1667, 0.1667, 0.4434], ["C", 0.3333, 0.5, 0.4434], ["C", 0.5, 0.8333, 0.4434], ["C", 0.5, 0.3333, 0.4434], ["C", 0.6667, 0.6667, 0.4434], ["C", 0.8333, 0.0, 0.4434], ["C", 0.6667, 0.1667, 0.4434], ["C", 0.8333, 0.5, 0.4434], ["C", 0.0, 0.8333, 0.4434], ["C", 0.0, 0.3333, 0.4434], ["Si", 0.1667, 0.6667, 0.4049], ["Si", 0.3333, 0.0, 0.4049], ["Si", 0.1667, 0.1667, 0.4049], ["Si", 0.3333, 0.5, 0.4049], ["Si", 0.5, 0.8333, 0.4049], ["Si", 0.5, 0.3333, 0.4049], ["Si", 0.6667, 0.6667, 0.4049], ["Si", 0.8333, 0.0, 0.4049], ["Si", 0.6667, 0.1667, 0.4049], ["Si", 0.8333, 0.5, 0.4049], ["Si", 0.0, 0.8333, 0.4049], ["Si", 0.0, 0.3333, 0.4049], ["C", 1.0, 0.5, 0.3922], ["C", 0.1667, 0.8333, 0.3922], ["C", 0.0, 0.0, 0.3922], ["C", 0.1667, 0.3333, 0.3922], ["C", 0.3333, 0.6667, 0.3922], ["C", 0.3333, 0.1667, 0.3922], ["C", 0.5, 0.5, 0.3922], ["C", 0.6667, 0.8333, 0.3922], ["C", 0.5, 1.0, 0.3922], ["C", 0.6667, 0.3333, 0.3922], ["C", 0.8333, 0.6667, 0.3922], ["C", 0.8333, 0.1667, 0.3922], ["Si", 1.0, 0.5, 0.3535], ["Si", 0.1667, 0.8333, 0.3535], ["Si", 0.0, 0.0, 0.3535], ["Si", 0.1667, 0.3333, 0.3535], ["Si", 0.3333, 0.6667, 0.3535], ["Si", 0.3333, 0.1667, 0.3535], ["Si", 0.5, 0.5, 0.3535], ["Si", 0.6667, 0.8333, 0.3535], ["Si", 0.5, 1.0, 0.3535], ["Si", 0.6667, 0.3333, 0.3535], ["Si", 0.8333, 0.6667, 0.3535], ["Si", 0.8333, 0.1667, 0.3535], ["C", 0.1667, 0.6667, 0.3407], ["C", 0.3333, 0.0, 0.3407], ["C", 0.1667, 0.1667, 0.3407], ["C", 0.3333, 0.5, 0.3407], ["C", 0.5, 0.8333, 0.3407], ["C", 0.5, 0.3333, 0.3407], ["C", 0.6667, 0.6667, 0.3407], ["C", 0.8333, 0.0, 0.3407], ["C", 0.6667, 0.1667, 0.3407], ["C", 0.8333, 0.5, 0.3407], ["C", 0.0, 0.8333, 0.3407], ["C", 0.0, 0.3333, 0.3407], ["H", 0.1667, 0.6667, 0.3189], ["H", 0.3333, 0.0, 0.3189], ["H", 0.1667, 0.1667, 0.3189], ["H", 0.3333, 0.5, 0.3189], ["H", 0.5, 0.8333, 0.3189], ["H", 0.5, 0.3333, 0.3189], ["H", 0.6667, 0.6667, 0.3189], ["H", 0.8333, 0.0, 0.3189], ["H", 0.6667, 0.1667, 0.3189], ["H", 0.8333, 0.5, 0.3189], ["H", 0.0, 0.8333, 0.3189], ["H", 0.0, 0.3333, 0.3189], ["Si", 0.0031, 0.5014, 0.012], ["Si", 0.1687, 0.8326, 0.9989], ["Si", 0.9996, 0.9975, 0.9993], ["Si", 0.1632, 0.3349, 0.9996], ["Si", 0.3335, 0.662, 0.9987], ["Si", 0.3321, 0.165, 0.9977], ["Si", 0.4996, 0.4973, 0.9979], ["Si", 0.6676, 0.8333, 0.9975], ["Si", 0.4993, 0.998, 0.999], ["Si", 0.6655, 0.3324, 0.9999], ["Si", 0.8442, 0.6662, 0.9993], ["Si", 0.8302, 0.1719, 1.0], ["C", 0.1706, 0.6682, 0.0134], ["C", 0.3335, 0.9999, 0.0119], ["C", 0.1663, 0.1674, 0.0116], ["C", 0.3337, 0.4979, 0.0123], ["C", 0.5001, 0.8308, 0.0118], ["C", 0.499, 0.3319, 0.0118], ["C", 0.6709, 0.666, 0.0104], ["C", 0.8329, 0.0023, 0.0113], ["C", 0.6636, 0.1658, 0.013], ["C", 0.833, 0.4975, 0.0144], ["C", 0.0033, 0.8336, 0.0129], ["C", 0.9991, 0.3321, 0.0146], ["Si", 0.1691, 0.6687, 0.0525], ["Si", 0.3331, 0.0007, 0.0505], ["Si", 0.1675, 0.1669, 0.0505], ["Si", 0.3344, 0.4996, 0.0507], ["Si", 0.5005, 0.8326, 0.0505], ["Si", 0.4989, 0.3321, 0.0506], ["Si", 0.6674, 0.6671, 0.0501], ["Si", 0.8323, 0.9999, 0.0504], ["Si", 0.665, 0.1655, 0.0511], ["Si", 0.8315, 0.4994, 0.0528], ["Si", 0.0006, 0.8341, 0.051], ["Si", 0.9997, 0.3314, 0.053], ["C", 0.1667, 0.5, 0.0641], ["C", 0.3333, 0.8333, 0.0641], ["C", 0.1667, 1.0, 0.0641], ["C", 0.3333, 0.3333, 0.0641], ["C", 0.5, 0.6667, 0.0641], ["C", 0.5, 0.1667, 0.0641], ["C", 0.6667, 0.5, 0.0641], ["C", 0.8333, 0.8333, 0.0641], ["C", 0.6667, 1.0, 0.0641], ["C", 0.8333, 0.3333, 0.0641], ["C", 0.0, 0.6667, 0.0641], ["C", 0.0, 0.1667, 0.0641], ["Si", 0.1667, 0.5, 0.1027], ["Si", 0.3333, 0.8333, 0.1027], ["Si", 0.1667, 1.0, 0.1027], ["Si", 0.3333, 0.3333, 0.1027], ["Si", 0.5, 0.6667, 0.1027], ["Si", 0.5, 0.1667, 0.1027], ["Si", 0.6667, 0.5, 0.1027], ["Si", 0.8333, 0.8333, 0.1027], ["Si", 0.6667, 1.0, 0.1027], ["Si", 0.8333, 0.3333, 0.1027], ["Si", 0.0, 0.6667, 0.1027], ["Si", 0.0, 0.1667, 0.1027], ["C", 0.1667, 0.6667, 0.1156], ["C", 0.3333, 0.0, 0.1156], ["C", 0.1667, 0.1667, 0.1156], ["C", 0.3333, 0.5, 0.1156], ["C", 0.5, 0.8333, 0.1156], ["C", 0.5, 0.3333, 0.1156], ["C", 0.6667, 0.6667, 0.1156], ["C", 0.8333, 0.0, 0.1156], ["C", 0.6667, 0.1667, 0.1156], ["C", 0.8333, 0.5, 0.1156], ["C", 0.0, 0.8333, 0.1156], ["C", 0.0, 0.3333, 0.1156], ["Si", 0.1667, 0.6667, 0.1541], ["Si", 0.3333, 0.0, 0.1541], ["Si", 0.1667, 0.1667, 0.1541], ["Si", 0.3333, 0.5, 0.1541], ["Si", 0.5, 0.8333, 0.1541], ["Si", 0.5, 0.3333, 0.1541], ["Si", 0.6667, 0.6667, 0.1541], ["Si", 0.8333, 0.0, 0.1541], ["Si", 0.6667, 0.1667, 0.1541], ["Si", 0.8333, 0.5, 0.1541], ["Si", 0.0, 0.8333, 0.1541], ["Si", 0.0, 0.3333, 0.1541], ["C", 1.0, 0.5, 0.1668], ["C", 0.1667, 0.8333, 0.1668], ["C", 0.0, 0.0, 0.1668], ["C", 0.1667, 0.3333, 0.1668], ["C", 0.3333, 0.6667, 0.1668], ["C", 0.3333, 0.1667, 0.1668], ["C", 0.5, 0.5, 0.1668], ["C", 0.6667, 0.8333, 0.1668], ["C", 0.5, 1.0, 0.1668], ["C", 0.6667, 0.3333, 0.1668], ["C", 0.8333, 0.6667, 0.1668], ["C", 0.8333, 0.1667, 0.1668], ["Si", 1.0, 0.5, 0.2054], ["Si", 0.1667, 0.8333, 0.2054], ["Si", 0.0, 0.0, 0.2054], ["Si", 0.1667, 0.3333, 0.2054], ["Si", 0.3333, 0.6667, 0.2054], ["Si", 0.3333, 0.1667, 0.2054], ["Si", 0.5, 0.5, 0.2054], ["Si", 0.6667, 0.8333, 0.2054], ["Si", 0.5, 1.0, 0.2054], ["Si", 0.6667, 0.3333, 0.2054], ["Si", 0.8333, 0.6667, 0.2054], ["Si", 0.8333, 0.1667, 0.2054], ["C", 0.1667, 0.6667, 0.2183], ["C", 0.3333, 0.0, 0.2183], ["C", 0.1667, 0.1667, 0.2183], ["C", 0.3333, 0.5, 0.2183], ["C", 0.5, 0.8333, 0.2183], ["C", 0.5, 0.3333, 0.2183], ["C", 0.6667, 0.6667, 0.2183], ["C", 0.8333, 0.0, 0.2183], ["C", 0.6667, 0.1667, 0.2183], ["C", 0.8333, 0.5, 0.2183], ["C", 0.0, 0.8333, 0.2183], ["C", 0.0, 0.3333, 0.2183], ["H", 0.1667, 0.6667, 0.2401], ["H", 0.3333, 0.0, 0.2401], ["H", 0.1667, 0.1667, 0.2401], ["H", 0.3333, 0.5, 0.2401], ["H", 0.5, 0.8333, 0.2401], ["H", 0.5, 0.3333, 0.2401], ["H", 0.6667, 0.6667, 0.2401], ["H", 0.8333, 0.0, 0.2401], ["H", 0.6667, 0.1667, 0.2401], ["H", 0.8333, 0.5, 0.2401], ["H", 0.0, 0.8333, 0.2401], ["H", 0.0, 0.3333, 0.2401], ["Sr", 0.8484, 0.16, 0.7475], ["O", 0.9608, 0.6211, 0.7765], ["O", 0.6611, 0.3131, 0.5947], ["O", 0.1639, 0.8454, 0.5917], ["Sr", 0.8646, 0.0577, 0.9375], ["O", 0.1442, 0.9833, 0.7093], ["Sr", 0.896, 0.8041, 0.6891], ["Sr", 0.4725, 0.8282, 0.7449], ["O", 0.5046, 0.9989, 0.9659], ["O", 0.0004, 0.4998, 0.5943], ["O", 0.6937, 0.9401, 0.7797], ["O", 0.3287, 0.1647, 0.9639], ["Sr", 0.4434, 0.1464, 0.7222], ["O", 0.6024, 0.1458, 0.8483], ["Nd", 0.9907, 0.7617, 0.8173], ["O", 0.3771, 0.64, 0.7788], ["Nd", 0.6385, 0.3736, 0.8307], ["O", 0.74, 0.1677, 0.6495], ["O", 0.1015, 0.1298, 0.9157], ["O", 0.3778, 0.8699, 0.7028], ["Nd", 0.2893, 0.3288, 0.9375], ["O", 0.5657, 0.7077, 0.9054], ["O", 0.6193, 0.5137, 0.7964], ["Sr", 0.8173, 0.2256, 0.8755], ["O", 0.17, 0.8676, 0.8515], ["O", 0.9722, 0.1258, 0.8564], ["Sr", 0.705, 0.6524, 0.9373], ["O", 0.4248, 0.2688, 0.6725], ["O", 0.6671, 0.8712, 0.5925], ["Nd", 0.7226, 0.4659, 0.7572], ["O", 0.7059, 0.2688, 0.7318], ["Sr", 0.9825, 0.4391, 0.8014], ["O", 0.7472, 0.585, 0.7163], ["Sr", 0.9382, 0.0567, 0.807], ["O", 0.1732, 0.3223, 0.5933], ["O", 0.4442, 0.8855, 0.6404], ["Sr", 0.1155, 0.182, 0.693], ["O", 0.344, 0.6735, 0.5917], ["Nd", 0.4687, 0.817, 0.9348], ["O", 0.8168, 0.8092, 0.828], ["Sr", 0.2764, 0.9692, 0.669], ["O", 0.4056, 0.3297, 0.7444], ["Sr", 0.3169, 0.175, 0.7882], ["Sr", 0.8342, 0.5192, 0.6257], ["Nd", 0.391, 0.6064, 0.8756], ["O", 0.4953, 0.4909, 0.5948], ["O", 0.8403, 0.2106, 0.9676], ["Sr", 0.6237, 0.9316, 0.6778], ["O", 0.3213, 0.6522, 0.9659], ["O", 0.3377, 0.4965, 0.6578], ["Nd", 0.2697, 0.4398, 0.7517], ["O", 0.2968, 0.7302, 0.8959], ["O", 0.6472, 0.033, 0.907], ["Sr", 0.8553, 0.318, 0.6906], ["O", 0.0835, 0.9615, 0.7896], ["O", 0.1093, 0.143, 0.6444], ["O", 0.1362, 0.3417, 0.967], ["O", 0.0377, 0.7906, 0.6501], ["Nd", 0.9321, 0.4568, 0.9537], ["Nd", 0.6099, 0.0767, 0.6136], ["Nd", 0.1219, 0.9375, 0.9334], ["O", 0.6893, 0.3545, 0.967], ["Sr", 0.1919, 0.6975, 0.6231], ["O", 0.1042, 0.3996, 0.715], ["O", 0.3261, 0.3808, 0.891], ["O", 0.4147, 0.6089, 0.7176], ["O", 0.385, 0.0025, 0.7662], ["Nd", 0.3986, 0.9559, 0.8701], ["O", 0.4922, 0.489, 0.9647], ["Nd", 0.5292, 0.5115, 0.6929], ["Nd", 0.3335, 0.3053, 0.6288], ["O", 0.7205, 0.2984, 0.795], ["O", 0.6622, 0.7189, 0.6673], ["Sr", 0.7771, 0.8686, 0.8728], ["O", 0.3265, 0.1501, 0.5939], ["Sr", 0.5552, 0.1779, 0.9333], ["O", 0.896, 0.5178, 0.8423], ["O", 0.0585, 0.2826, 0.7791], ["Nd", 0.5915, 0.7139, 0.8034], ["Nd", 0.24, 0.5937, 0.6866], ["O", 0.1734, 0.8183, 0.9663], ["O", 0.8376, 0.6865, 0.5936], ["Sr", 0.0143, 0.9243, 0.6152], ["Sr", 0.0005, 0.2967, 0.6272], ["O", 0.8828, 0.4167, 0.9113], ["O", 0.995, 0.9846, 0.9665], ["Sr", 0.562, 0.0421, 0.8018], ["O", 0.0293, 0.4937, 0.6583], ["O", 0.3343, 0.0506, 0.9041], ["O", 0.8736, 0.6466, 0.9674], ["Sr", 0.131, 0.8506, 0.7501], ["Sr", 0.5234, 0.6874, 0.6244], ["O", 0.379, 0.2408, 0.836], ["O", 0.5239, 0.7752, 0.8435], ["O", 0.852, 0.0723, 0.7032], ["O", 0.6676, 0.8357, 0.9638], ["Sr", 0.0191, 0.652, 0.8834], ["Nd", 0.1991, 0.157, 0.8708], ["O", 0.8345, 0.1622, 0.592], ["O", 0.9184, 0.7891, 0.9053]]}, "definitions": "The barrier for holes is the channel's valence edge less the insulator's, and that for electrons is the insulator's conduction edge less the channel's. By our own rule, the glass's valence edge passes over one filled level for every 20 anions, which in oxides usually puts it 0.2 to 0.7 eV under the highest, and with nitrogen can put it further. Its conduction edge passes over up to as many empty levels that are spread over fewer than ten atoms.", "run_times": ["r²SCAN and HSE06 on the channel's crystal in our DFT code (8 atoms): 8 s on 16 vCPUs (Intel Xeon).", "melt, quench and vibrations of the glass with PET-MAD, 6 runs (99 atoms): 884 to 2,202 s each on 4 vCPUs (AMD EPYC, Intel Xeon).", "r²SCAN relaxation of the glass in our DFT code, 6 runs (99 atoms): 214 to 809 s each on 16 vCPUs (Intel Xeon).", "levels of the glass in our DFT code, once with HSE06 and twice with dielectric-dependent PBE0, 6 runs (99 atoms): 488 to 897 s each on 16 vCPUs (Intel Xeon).", "melt and quench of the insulator on the channel with PET-MAD, 10 runs (268 atoms): 510 to 2,412 s each on 16 vCPUs (AMD EPYC, Intel Xeon).", "r²SCAN relaxation of the stack in our DFT code, 10 runs (364 atoms): 278 to 794 s each on 16 vCPUs (Intel Xeon)."]}